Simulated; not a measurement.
{"formula": "Ni3ZnC", "space_group": "Pm-3m", "property": "Bader charges", "method": {"name": "r²SCAN, with Bader's analysis of the density", "program": "our DFT code", "known_error": "In our tests on over 100 crystals, our DFT code's and VASP's mean charges of an element differed by 0.01 e in the median, and by about 0.3 e at most, in perchlorates, where our DFT code's match a calculation with all the electrons."}, "notes": ["A Bader charge is not an oxidation state: in a salt it's usually smaller, and in an alloy it also counts how the atoms share the space.", "Our own script averages the atoms' charges, and gives any maximum of the density on a bond between two like atoms of a non-metal or metalloid to those atoms.", "Electrons between the atoms, as in an electride, count as an atom's unless the density has a maximum there."], "values": {"mean_charges_e": {"Ni": 0.23, "Zn": 0.35, "C": -1.05}, "mean_basin_volumes_Å3": {"Ni": 10.7, "Zn": 12.1, "C": 7.8}}, "structure": {"cell": {"a": 3.732}, "sites": [["Ni", "3c", 0, 0.5, 0.5], ["Zn", "1a", 0, 0, 0], ["C", "1b", 0.5, 0.5, 0.5]], "relaxed_in": "r²SCAN", "starting_structure": "a calculated one from the Materials Project"}, "ground_state": {"method": "r²SCAN", "program": "our DFT code", "energy_above_hull_meV_per_atom": 108, "magnetic_order": "none"}, "run_times": {"this_property": ["Our DFT code, r²SCAN single point with Bader charges (5 atoms, 13×13×13 k-mesh): 9 s on 4 vCPUs (AMD EPYC)."]}}